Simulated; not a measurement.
{"formula": "Rb3Ag2CdCl9", "space_group": "P-3m1", "property": "orbital make-up of the electronic states", "method": {"name": "r²SCAN+rVV10, with Löwdin's projections of the states", "program": "our DFT code", "known_error": "In our tests on 61 crystals, our DFT code and VASP agreed within 0.05 eV on a centre and 1 point on a share nine times in ten, but another choice of orbitals often changes a share by 10 to 60% of itself, and typically moves a centre by 0.1 eV, or by 0.3 for an early metal's d and 0.7 for a metal's p."}, "notes": ["Our DFT code projects the states on free atoms' orbitals, made orthogonal by Löwdin's method, and our own script averages over energy, so counts and shares are approximate.", "A shell's centre is the mean energy of the middle 80% of its filled states, over all its element's atoms, and its marks are the means around their 10% and 90% points. Its count includes its share of the bonds, so a formally empty shell has one too.", "In our tests against measurement (in arXiv:1505.05245 and arXiv:2007.11150), r²SCAN put the d states of Zn and Cd 1.6 to 3.2 eV too high.", "Energies are from the Fermi level, and states are counted down to −12 eV, or −17 for Rb 4p, Cd 4d and Cl 3p. A shell may have gaps between its marks, so its centre is a mean and needn't be a level. Weight in a distant band can pull a mark far out, and the centre too.", "Densities of states are of both spins, and are converged to about 5%, except beside narrow peaks and in dips. Those at the Fermi level are averaged over about 0.1 eV, so beside a steep edge they take in its tail.", "The empty d shell of Rb isn't projected on, though those of Ca, Sr and Ba are. So the other atoms' figures take in part of that weight, and can read up to about a fifth higher than they would beside one of those three.", "The rest of the states lies in shells that aren't named, such as most elements' outer s, or in no orbital, as between the atoms. Most metals' empty p shells aren't projected on, so their neighbours' counts and shares take in part of that weight.", "These states are calculated without spin–orbit coupling, which would split Rb 4p."], "caution": "The crystal's structure or ground state is in some doubt; see the notes after the results.", "structure": {"cell": {"a": 7.201, "c": 8.831}, "sites": [["Rb", "1a", 0, 0, 0], ["Rb", "2d", "1/3", "2/3", 0.3353], ["Ag", "2d", "1/3", "2/3", 0.8392], ["Cd", "1b", 0, 0, 0.5], ["Cl", "3e", 0.5, 0, 0], ["Cl", "6i", 0.1675, 0.8325, 0.6695]], "relaxed_in": "r²SCAN+rVV10", "starting_structure": "a calculated one from the Alexandria database"}, "values": {"filled_shells": {"Rb 4p": {"electrons_per_atom": 6.0, "centre_eV": -9.6, "lower_mark_eV": -9.6, "upper_mark_eV": -9.6}, "Ag 4d": {"electrons_per_atom": 9.5, "centre_eV": -3.56, "lower_mark_eV": -5.0, "upper_mark_eV": -1.5}, "Cd 4d": {"electrons_per_atom": 10.0, "centre_eV": -7.68, "lower_mark_eV": -7.9, "upper_mark_eV": -7.0}, "Cl 3p": {"electrons_per_atom": 5.6, "centre_eV": -2.34, "lower_mark_eV": -4.6, "upper_mark_eV": -1.2}}, "states_at_the_fermi_level_per_eV_per_atom": 0.22, "mean_states_per_eV_per_atom_in_ranges_from_the_fermi_level": {"−1.5 to 0 eV": 0.5, "−0.3 to 0 eV": 0.18, "0 to 0.3 eV": 0.31, "0 to 1.5 eV": 0.089}, "shares_at_the_fermi_level_percent": {"Cl 3p": 62, "Ag 4d": 34, "Cd 4d": 1, "the rest": 3}, "states_at_the_fermi_level_per_eV_per_atom_of_its_element": {"Ag 4d": 0.56, "Cd 4d": 0.023, "Cl 3p": 0.22}}, "ground_state": {"method": "r²SCAN+rVV10", "program": "our DFT code", "energy_above_hull_meV_per_atom": 28, "magnetic_order": "none"}, "notes_on_the_results": {"notes": ["Within 1.5 eV of the Fermi level the density of states, per eV and atom and averaged over about 0.1 eV, is highest (2.15) at the lower end of that range. Within 1.5 eV of the Fermi level it is lowest (0.000) at the upper end of that range.", "The remaining notes are on the crystal's structure and ground state.", "The ground state's Fermi level lies about 0.5 eV below a gap of about 2.4 eV, with 2 holes between them for every 15 atoms.", "By the formula's charges, there are holes on its Ag or its anions, which r²SCAN+rVV10 may spread too far. So the real crystal may have moments or a gap, as most other salts with such holes do in our calculations."]}, "run_times": {"this_property": ["Our DFT code, r²SCAN+rVV10 single point with density of states (15 atoms, 144 k-points, 968-point k-mesh for the density of states): 38 s on 16 vCPUs (Intel Xeon)."]}}